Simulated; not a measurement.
{"material": "A free film of polar orthorhombic (Pca2₁) Hf0.5Zr0.5O2 with (011) faces, 8 layers of cations thick, at its crystal's own lattice, with 1 × (OH⁻ added on the polarisation's positive face and H⁺ added on its negative one) in the cell", "series": ["A free film of a compound in the phase polar orthorhombic (Pca2₁) with (011) faces, 8 layers of cations thick, at its crystal's own lattice, with 1 × (OH⁻ added on the polarisation's positive face and H⁺ added on its negative one) in the cell. What changes is the compound.", "A free film of polar orthorhombic (Pca2₁) Hf0.5Zr0.5O2 with (011) faces, 8 layers of cations thick, at its crystal's own lattice. What changes is what cancels the polarisation's bound charge.", "A free film of polar orthorhombic (Pca2₁) Hf0.5Zr0.5O2 with (011) faces, at its crystal's own lattice, with 1 × (OH⁻ added on the polarisation's positive face and H⁺ added on its negative one) in the cell. What changes is the thickness.", "A free film of polar orthorhombic (Pca2₁) Hf0.5Zr0.5O2 with (011) faces, 8 layers of cations thick, with 1 × (OH⁻ added on the polarisation's positive face and H⁺ added on its negative one) in the cell. What changes is the strain.", "A free film of polar orthorhombic (Pca2₁) Hf0.5Zr0.5O2 with (011) faces, 8 layers of cations thick, at its crystal's own lattice, with n × (OH⁻ added on the polarisation's positive face and H⁺ added on its negative one) in the cell. What changes is the number n."], "method": "Plane-wave PAW DFT in VASP 6.6.1, with static nuclei and a 600 eV cutoff, on a neutral periodic film of Zr8Hf8O33H2 with 14 Å of vacuum and a dipole correction. It was cut from the crystal's r²SCAN+rVV10 structure (indexed on a cell of 5.248, 5.039 and 5.061 Å at 90.0°, 90.2° and 90.0°), with a face of 5.248 × 7.142 Å at 89.9°. Hf and Zr fill alternate planes, which cross the film. Energies are on a 2×1 k-mesh that is shifted off Γ. Levels are on a 2×2 one with Γ, which can miss a band's edge, and so are HSE06's energies, as differences from r²SCAN+rVV10's. One-shot HSE06 is HSE06's energy and levels on r²SCAN+rVV10's orbitals, without self-consistency. There is no vibrational energy, substrate or electrode. The learned potential PET-MAD, with an electrostatic term of ours, relaxed 1072 arrangements of a face on 2 cuts of the crystal, with the inside held, and then 56 whole films. It also relaxed 10 starts made from the forms that like films take at another thickness or strain, in a smaller cell or in a like compound, or from its own with Hf and Zr exchanged. With steps from PET-MAD, r²SCAN+rVV10 relaxed 5 structures, and this is the lowest that keeps the phase. The others ended +0.01, +0.10, +0.12 and +0.15 eV from it. No larger cell was searched, and no other phase unless this film or a like one fell into it. Every atom was free, with no symmetry. The other functionals' values are single points on that structure and on its crystal's. By our own marks, a film keeps its phase if at most a twentieth of its middle layers' bonds break, as few are new, and as vectors they lie within 0.35 Å of the crystal's on average. A bond that moves by over 1.2 Å counts as broken.", "known_errors": ["We have no measured energy for this sort of ending.", "The crystals' ionisation energies in HSE06, one-shot or self-consistent, against 9 from photoemission on oxides and GaN: 7% off on average (our mark is 10%), and 3 are too large in size; the changes between them are 71% off (mark 50%), and 24 of 27 go the right way. This missed our marks.", "A search with twice the effort, from another seed, found a lower form, by over 0.02 J/m², in 3 of 34 films with an ending or moved ions that keep their phase. The largest gain was 0.09 J/m², or 8% of their mean surface energy.", "The records give the forms so found, but a film with no such start may have missed as much.", "With hydrogen on the faces, the levels depend on which of several nearly tied arrangements is lowest. In 33 of our first 94 watered films with several forms, those within 0.1 eV of each other differed by over 0.5 eV in the vacuum's step, and by up to 1.9 eV, or 30% of an ionisation energy.", "In PBEsol, Quantum ESPRESSO's energies for each area differ from VASP's by 1.1% on average, in 82 of our bare films.", "On average over the 306 of our bare Hf0.5Zr0.5O2 films that had both, one-shot HSE06 differs from self-consistent HSE06 by 0.2% in the energy for each area, +0.05 eV (+0.6%) in the ionisation energy and +0.13 eV (+2.4%) in the gap."], "doubts": ["Some of these results are doubtful; see the notes after them."], "thickness_at_the_crystal's_density_nm": 1.43, "r²SCAN+rVV10_phase": "Of the 81 bonds that its middle has as cut, it has broken 0, and it has made 1 new. As vectors they lie 0.10 Å from the crystal's. The coordination there is 6.7. So it keeps its phase.", "energies": {"about": "The film's energy over that of its crystal and the gases, for the area of its two faces, so it's their mean. The cell takes up 1 H2O, as free molecules at 0 K.", "surface_energy_J_per_m2": {"r²SCAN+rVV10": 1.395, "r²SCAN": 1.174, "PBEsol": 1.088, "LDA": 1.248, "one-shot HSE06": 1.082, "HSE06": 1.079, "spread_as_percent_of_the_main_value": 23}, "the_compound's_usual_phase": "monoclinic (P2₁/c)", "the_film's_energy_over_that_phase's_crystal_and_the_gases_meV_per_cation": {"r²SCAN+rVV10": 446.7, "r²SCAN": 397.9, "PBEsol": 373.5, "LDA": 408.2, "one-shot HSE06": 382.4, "HSE06": 382.1}, "its_own_crystal's_part_of_that_meV_per_cation": {"r²SCAN+rVV10": 38.7, "r²SCAN": 54.6, "PBEsol": 55.2, "LDA": 43.3, "one-shot HSE06": 66.1, "HSE06": 66.5}, "energy_of_the_change_from_the_bare_film_eV": {"for": "each pair of charges", "r²SCAN+rVV10": -2.992, "r²SCAN": -2.823, "PBEsol": -2.638, "LDA": -2.949, "one-shot HSE06": -2.592, "HSE06": -2.582, "methods_agree_on_the_sign": "yes"}}, "r²SCAN+rVV10_stress": {"about": "The film's stress beyond its crystal's, as the mean of its two faces. It's positive where a face would shrink, and x is along the cell's first axis.", "surface_stress_N_per_m": {"xx": -0.12, "yy": 3.66, "xy": 0.04}}, "r²SCAN+rVV10_polarisation": {"the_crystal's_bound_charge_by_formal_charges": "0.91 e on each face of the cell (39 μC/cm²), positive on the bottom", "opposite_charge_of_the_moved_ions_e": 1, "cations'_mean_shift_against_the_anions_along_x_y_and_the_normal_A": {"in_the_crystal": [0.016, 0.204, -0.203], "in_the_film's_middle": [0.02, 0.213, -0.213]}, "about_that_shift": "The film's is the crystal's, plus the mean change in each middle cation's offset from the centre of the 8 anions that are its nearest in the unstrained crystal.", "that_shift_in_the_middle_along_the_crystal's_as_percent_of_it": 105}, "levels_eV": {"the_top's_vacuum_over_the_bottom's": {"r²SCAN+rVV10": -1.24, "r²SCAN": -1.26, "PBEsol": -1.1, "LDA": -1.05, "HSE06": -1.43}, "about_the_edges": "Against the vacuum beside each face. The film's own edges are its last filled and first empty levels, wherever in the film they lie. The crystal's edges are those of the bulk, placed by the mean potential at the middle layers' cations, so they leave out surface states and confinement.", "the_film's_own_edges": {"r²SCAN+rVV10": {"top": {"ionisation_energy": 5.78, "electron_affinity": 1.8}, "bottom": {"ionisation_energy": 7.03, "electron_affinity": 3.05}, "gap": 3.97}, "one-shot HSE06": {"top": {"ionisation_energy": 6.53, "electron_affinity": 1.37}, "bottom": {"ionisation_energy": 7.78, "electron_affinity": 2.62}, "gap": 5.16}, "HSE06": {"top": {"ionisation_energy": 6.36, "electron_affinity": 1.42}, "bottom": {"ionisation_energy": 7.79, "electron_affinity": 2.85}, "gap": 4.94}}, "the_crystal's_edges": {"r²SCAN+rVV10": {"top": {"ionisation_energy": 6.15, "electron_affinity": 1.57}, "bottom": {"ionisation_energy": 7.39, "electron_affinity": 2.82}, "gap": 4.58}, "one-shot HSE06": {"top": {"ionisation_energy": 6.9, "electron_affinity": 1.1}, "bottom": {"ionisation_energy": 8.15, "electron_affinity": 2.35}, "gap": 5.79}, "HSE06": {"top": {"ionisation_energy": 6.8, "electron_affinity": 1.09}, "bottom": {"ionisation_energy": 8.23, "electron_affinity": 2.52}, "gap": 5.71}}, "change_in_the_crystal's_ionisation_energy_from_the_bare_film_as_the_faces'_mean": {"r²SCAN+rVV10": 0.52, "one-shot HSE06": 0.52, "HSE06": 0.57, "methods_agree_on_the_sign": "yes"}}, "r²SCAN+rVV10_structure": {"about": "Coordinations are Hoppe's effective ones, with their weighted bond lengths. An anion's charge is Bader's, with its hydrogens'. A face's anions are those down to 1.2 Å under its outer layer of cations.", "space_group_within_0.05_A": "P1", "its_cut_leaves_two_like_faces": false, "the_crystal": {"coordination": 6.8, "bond_A": 2.139, "bader_charge_e": 2.67, "anions": ["4 O on 3 cations at 2.11 Å, -1.33 e", "4 O on 4 cations at 2.18 Å, -1.34 e"]}, "layers_of_cations_from_the_top": {"coordination": [5.3, 6.8, 6.7, 6.7, 6.7, 6.8, 6.5, 5.6], "bond_A": [2.087, 2.146, 2.137, 2.139, 2.14, 2.143, 2.134, 2.083], "bader_charge_e": [2.62, 2.68, 2.67, 2.67, 2.67, 2.66, 2.65, 2.62]}, "spacings_between_them_A": [1.608, 1.877, 1.736, 1.841, 1.722, 1.979, 1.387], "their_changes_from_the_crystal's_percent": [-9.5, 4.6, -2.3, 2.6, -3.1, 10.3, -21.9], "each_face's_anions_and_any_foreign_ones_inside": {"top": ["1 O on 2 cations at 2.06 Å, -1.31 e", "3 O on 3 cations at 2.12 Å, -1.31 e", "1 OH on 2 cations at 2.21 Å, -0.72 e"], "bottom": ["1 O on 2 cations at 1.98 Å, -1.25 e", "3 O on 3 cations at 2.10 Å, -1.30 e", "1 OH on 1 cation at 1.93 Å, -0.63 e"]}, "cell_A": [[5.248, 0.0, 0.0], [0.018, 7.142, 0.0], [0.0, 0.0, 29.7]], "fractional_positions": {"H": "0.0103 0.9006 0.7650; 0.0608 0.8676 0.2350", "O": "0.3908 0.9700 0.7625; 0.2680 0.5000 0.7468; 0.8688 0.8814 0.7445; 0.7350 0.4579 0.7376; 0.1229 0.2135 0.7017; 0.2272 0.7512 0.6859; 0.6264 0.1419 0.6835; 0.7246 0.7173 0.6759; 0.3526 0.4629 0.6428; 0.8556 0.3987 0.6275; 0.2619 0.0054 0.6252; 0.7608 0.9655 0.6146; 0.1205 0.7191 0.5825; 0.2301 0.2553 0.5652; 0.6230 0.6440 0.5643; 0.7317 0.2179 0.5561; 0.3658 0.9626 0.5237; 0.2683 0.5106 0.5046; 0.8649 0.8969 0.5045; 0.7621 0.4705 0.4960; 0.1233 0.2191 0.4645; 0.6129 0.1342 0.4441; 0.2402 0.7620 0.4436; 0.7396 0.7178 0.4339; 0.8466 0.3784 0.3945; 0.3120 0.4704 0.3924; 0.2504 0.0215 0.3821; 0.7521 0.9730 0.3709; 0.6736 0.6183 0.3323; 0.1657 0.7392 0.3319; 0.2573 0.2551 0.3186; 0.7694 0.2431 0.3162; 0.9949 0.9547 0.2565", "Zr": "0.4521 0.2337 0.7380; 0.9643 0.9736 0.6760; 0.4602 0.7385 0.6209; 0.9644 0.4778 0.5599; 0.4684 0.2401 0.5012; 0.9620 0.9883 0.4353; 0.4693 0.7506 0.3774; 0.0035 0.4743 0.3354", "Hf": "0.5136 0.7180 0.7349; 0.0136 0.4928 0.6885; 0.5258 0.2307 0.6173; 0.0281 0.9965 0.5614; 0.5335 0.7327 0.4961; 0.0331 0.5055 0.4461; 0.5271 0.2326 0.3707; 0.0254 0.0232 0.3192"}}, "notes_on_the_results": {"doubts": ["The bare film that its change counts from is only metastable, 0.35 J/m² over one that has left the phase, in r²SCAN+rVV10."]}, "run_times": ["a crystal's r²SCAN+rVV10 relaxation in VASP, with steps from PET-MAD, 2 runs (12 atoms): 255 to 281 s each on 16 vCPUs (AMD EPYC, Intel Xeon).", "a search of the faces with the learned potential PET-MAD, 6 runs (48 to 51 atoms): 280 to 866 s each on 16 vCPUs (AMD EPYC, Intel Xeon).", "a film's r²SCAN+rVV10 relaxation in VASP, with steps from PET-MAD, 11 runs (48 to 51 atoms): 423 to 2,193 s each on 16 vCPUs (AMD EPYC, Intel Xeon).", "relaxations with the learned potential PET-MAD, 5 runs (48 to 51 atoms): 28 to 83 s each on 8 vCPUs (AMD EPYC, Intel Xeon).", "a film's single points in VASP, in r²SCAN+rVV10, r²SCAN, PBEsol and the LDA, with Bader's charges by critic2, 2 runs (48 to 51 atoms): 595 to 1,030 s each on 16 vCPUs (AMD EPYC, Intel Xeon).", "a film's one-shot HSE06 single point in VASP, after one in r²SCAN+rVV10, 2 runs (48 to 51 atoms): 737 to 780 s each on 16 vCPUs (AMD EPYC).", "a film's HSE06 single point in VASP, after one in r²SCAN+rVV10, 2 runs (48 to 51 atoms): 4,811 to 6,820 s each on 32 vCPUs (AMD EPYC).", "a crystal's single points in VASP, in r²SCAN+rVV10, r²SCAN, PBEsol and the LDA, with Bader's charges by critic2 (12 atoms): 135 s on 8 vCPUs (AMD EPYC).", "a crystal's one-shot HSE06 single point in VASP, after one in r²SCAN+rVV10, 3 runs (12 atoms): 174 to 210 s each on 8 vCPUs (AMD EPYC).", "a crystal's HSE06 single point in VASP, after one in r²SCAN+rVV10, 3 runs (12 atoms): 929 to 1,441 s each on 32 vCPUs (AMD EPYC).", "a crystal's single points in VASP, in r²SCAN+rVV10, r²SCAN, PBEsol and the LDA, with Bader's charges by critic2, 2 runs (12 atoms): 169 to 322 s each on 16 vCPUs (AMD EPYC).", "a molecule's r²SCAN+rVV10 relaxation in VASP, and its single points in the other functionals (3 atoms): 457 s on 16 vCPUs (AMD EPYC)."]}